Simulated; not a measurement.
{"material": "amorphous Dy₀.₈Zr₀.₂O₁.₆ on 4H-SiC", "family": "amorphous insulators on GaN and silicon carbide", "design": {"channel": "4H-SiC", "host": "Dy", "guest": "Zr", "share": 0.2, "nitrogen": 0}, "what": "one cell of amorphous Dy₀.₈Zr₀.₂O₁.₆", "formula": "Dy32Zr8O64", "method": "Quenched from the melt with the learned potential PET-MAD, which also gave the vibrations, and relaxed with its cell in r²SCAN (our DFT code). The gap with vibrations is from one snapshot, so its difference from the gap at rest is noisy. A gap is at Γ. It passes over one filled level for every 20 anions, and up to as many empty ones that are spread over fewer than ten atoms. The optical permittivity is from r²SCAN in VASP.", "check_against_measurements": {"summary": "Barriers for holes were compared with 18 photoemission values from three groups, mostly of simple oxides on GaN. A change of insulator within one group's values was 0.63 eV off, against 1.03 eV for predicting no change, but among the metal oxides alone it was hardly better than predicting no change. Barriers for electrons failed the same check (1.6 eV off, no better than no change), and oxynitrides, the interface's own dipole and the other properties are unchecked.", "properties": {"barrier for holes": {"bar": "missed, with an error in a change of 0.63 eV, where 0.5 was allowed and predicting no change gives 1.03", "least_change_taken_as_resolved": "0.65 eV"}}, "failed": {"barrier for electrons": "an error in a change of 1.63 eV, against a bar of 0.50 and 1.60 for predicting no change"}}, "known_limit": "Against 12 measured cases on GaN and SiC, ten of this method's conduction edges were within about 0.8 eV, as often high as low. MgO's was about 3 eV too low, and that of an oxide of Al and Ti 1.5 eV too high. So a change in the barrier for electrons between insulators was no better than predicting none. Where our DFT code holds a lanthanide's 4f shell in the core, it uses pslibrary's PAW files with an added f projector. That projector was set by agreement with VASP, so a repeat in VASP isn't wholly independent.", "caveats": ["The learned potential treated Dy as Y. DFT has Dy with its 4f shell in the core, so the edges leave out any 4f levels.", "By our own rule, a cell is partly crystallised if its cations' strongest Bragg peak is over half a perfect crystal's. Glassy ones have 0.15 to 0.4 of it, and some lie between.", "The hybrid's gaps of these glasses can miss those of real films by about 2 eV either way. Silica's is 9.9 eV against a measured 8.9 (Afanas'ev and Stesmans, 2000), and MgO's barriers on GaN are 2.3 eV for holes and 0.1 for electrons, against a measured 1.2 and 2.8 (Supardan and colleagues, 2019)."], "quench_ps": 13.8, "partly_crystallised": true, "density_g_cm3": 7.851, "optical_permittivity_zz": 4.062, "gap_ev": {"r2scan": 4.367, "hse06": 5.358, "dielectric_dependent_pbe0": 6.062, "dielectric_dependent_pbe0_with_vibrations": 5.908}, "cations": {"Dy": {"anions_around": 6.531, "median_bond_angstrom": 2.289}, "Zr": {"anions_around": 6.125, "median_bond_angstrom": 2.134}}, "largest_force_left_ev_angstrom": 0.058, "structure_from_learned_potential": {"lattice_angstrom": [[11.404, 0.0, 0.0], [0.0, 11.404, 0.0], [0.0, 0.0, 11.404]], "sites_fractional": [["O", 0.9488, 0.827, 0.1794], ["O", 0.3094, 0.9891, 0.404], ["Dy", 0.7555, 0.6313, 0.6183], ["O", 0.0296, 0.0894, 0.0034], ["Dy", 0.351, 0.6058, 0.4477], ["Zr", 0.2016, 0.2911, 0.7837], ["O", 0.952, 0.3975, 0.4487], ["O", 0.7183, 0.659, 0.2318], ["Zr", 0.562, 0.6924, 0.8886], ["O", 0.4338, 0.8246, 0.8767], ["O", 0.4775, 0.6258, 0.3078], ["Zr", 0.6854, 0.1605, 0.8596], ["Dy", 0.078, 0.979, 0.8558], ["O", 0.6811, 0.0341, 0.7366], ["O", 0.5337, 0.2398, 0.7904], ["Dy", 0.5536, 0.861, 0.5995], ["Dy", 0.0317, 0.5914, 0.8092], ["O", 0.3611, 0.1947, 0.1641], ["Dy", 0.4491, 0.2617, 0.9781], ["O", 0.9032, 0.5585, 0.9473], ["Dy", 0.8319, 0.702, 0.0665], ["Zr", 0.5017, 0.4217, 0.7226], ["Dy", 0.1091, 0.6529, 0.2497], ["Dy", 0.796, 0.8771, 0.8117], ["O", 0.6077, 0.32, 0.5934], ["Dy", 0.8619, 0.7875, 0.3489], ["O", 0.4318, 0.9963, 0.6695], ["O", 0.6604, 0.5016, 0.7548], ["Zr", 0.043, 0.5158, 0.539], ["O", 0.7303, 0.9005, 0.2472], ["O", 0.8761, 0.9348, 0.4686], ["Zr", 0.1588, 0.9219, 0.345], ["O", 0.12, 0.2873, 0.1788], ["Dy", 0.5501, 0.3907, 0.4231], ["O", 0.1273, 0.4191, 0.8942], ["O", 0.0873, 0.0328, 0.2303], ["Dy", 0.819, 0.4981, 0.3232], ["Dy", 0.561, 0.537, 0.1478], ["O", 0.8423, 0.187, 0.4879], ["O", 0.7722, 0.0768, 0.0044], ["O", 0.4179, 0.4236, 0.0767], ["Dy", 0.2731, 0.3214, 0.5036], ["Dy", 0.9787, 0.089, 0.5831], ["O", 0.133, 0.1917, 0.4668], ["Dy", 0.0038, 0.8063, 0.5855], ["O", 0.578, 0.0054, 0.462], ["O", 0.2243, 0.9186, 0.7438], ["Dy", 0.3018, 0.5312, 0.951], ["O", 0.9479, 0.9561, 0.7156], ["O", 0.7845, 0.2842, 0.7804], ["O", 0.2762, 0.1784, 0.9136], ["O", 0.8911, 0.7257, 0.7289], ["Dy", 0.7507, 0.2545, 0.1414], ["Dy", 0.345, 0.8145, 0.0812], ["O", 0.7145, 0.4871, 0.4865], ["O", 0.53, 0.08, 0.96], ["O", 0.425, 0.4716, 0.5722], ["O", 0.0597, 0.7806, 0.3902], ["O", 0.8918, 0.3543, 0.2253], ["Dy", 0.5853, 0.7814, 0.3151], ["O", 0.1901, 0.5281, 0.1223], ["O", 0.944, 0.5835, 0.191], ["O", 0.446, 0.2191, 0.4448], ["Dy", 0.2867, 0.3785, 0.2039], ["Dy", 0.0102, 0.4253, 0.077], ["O", 0.193, 0.6739, 0.8844], ["O", 0.8665, 0.3318, 0.9984], ["O", 0.2352, 0.7971, 0.2357], ["O", 0.6234, 0.1243, 0.2274], ["O", 0.107, 0.958, 0.5206], ["Dy", 0.5295, 0.1485, 0.6086], ["O", 0.1667, 0.5433, 0.4054], ["Dy", 0.3798, 0.0069, 0.8557], ["Dy", 0.4503, 0.0851, 0.3075], ["O", 0.6719, 0.5715, 0.9886], ["Dy", 0.802, 0.348, 0.5949], ["O", 0.1259, 0.662, 0.6406], ["Dy", 0.9991, 0.2338, 0.3254], ["O", 0.3991, 0.7511, 0.5642], ["O", 0.6758, 0.7595, 0.4816], ["O", 0.9093, 0.6428, 0.4834], ["Dy", 0.6279, 0.9732, 0.0898], ["O", 0.476, 0.9038, 0.1922], ["O", 0.2488, 0.9549, 0.9975], ["Dy", 0.196, 0.1214, 0.0896], ["O", 0.4374, 0.5939, 0.7988], ["O", 0.3268, 0.2215, 0.656], ["O", 0.6532, 0.3997, 0.2541], ["O", 0.6833, 0.8136, 0.9762], ["Zr", 0.9298, 0.9932, 0.1079], ["O", 0.1041, 0.1465, 0.7304], ["O", 0.9165, 0.4892, 0.6776], ["Dy", 0.2972, 0.7396, 0.7358], ["O", 0.3618, 0.3831, 0.8364], ["O", 0.3663, 0.4224, 0.3619], ["Dy", 0.7476, 0.0511, 0.376], ["O", 0.9272, 0.8768, 0.956], ["O", 0.1564, 0.4046, 0.6376], ["O", 0.4489, 0.6585, 0.0371], ["Zr", 0.7685, 0.4337, 0.8995], ["O", 0.869, 0.1155, 0.2311], ["O", 0.6461, 0.7591, 0.7376], ["Dy", 0.2586, 0.0443, 0.5902], ["O", 0.642, 0.3187, 0.9818]]}, "structure_after_r2scan": {"lattice_angstrom": [[11.372, 0.145, 0.027], [0.145, 11.476, -0.103], [0.027, -0.103, 11.273]], "sites_fractional": [["O", 0.958, 0.8195, 0.1829], ["O", 0.3074, 0.9911, 0.4032], ["Dy", 0.7589, 0.6321, 0.6201], ["O", 0.0273, 0.087, 0.008], ["Dy", 0.3475, 0.6083, 0.4466], ["Zr", 0.2019, 0.292, 0.7837], ["O", 0.9504, 0.3981, 0.4473], ["O", 0.7165, 0.6601, 0.2315], ["Zr", 0.5639, 0.6904, 0.8895], ["O", 0.4341, 0.8232, 0.8769], ["O", 0.4808, 0.6282, 0.3121], ["Zr", 0.6863, 0.1593, 0.8559], ["Dy", 0.0777, 0.9787, 0.8567], ["O", 0.6796, 0.0307, 0.7323], ["O", 0.535, 0.2418, 0.7877], ["Dy", 0.555, 0.8635, 0.6027], ["Dy", 0.0326, 0.5893, 0.8099], ["O", 0.3608, 0.1964, 0.1633], ["Dy", 0.4488, 0.2619, 0.9763], ["O", 0.9021, 0.5555, 0.9477], ["Dy", 0.8307, 0.7, 0.0689], ["Zr", 0.5022, 0.4236, 0.7217], ["Dy", 0.1059, 0.6556, 0.2464], ["Dy", 0.7954, 0.8778, 0.8157], ["O", 0.6075, 0.3194, 0.5898], ["Dy", 0.8622, 0.7882, 0.354], ["O", 0.4296, 0.9999, 0.67], ["O", 0.6628, 0.4994, 0.7525], ["Zr", 0.0429, 0.5152, 0.5364], ["O", 0.7347, 0.9002, 0.2441], ["O", 0.8762, 0.9386, 0.4696], ["Zr", 0.1586, 0.9204, 0.3471], ["O", 0.1188, 0.2879, 0.181], ["Dy", 0.5492, 0.392, 0.4214], ["O", 0.1257, 0.4203, 0.8939], ["O", 0.0879, 0.0307, 0.2311], ["Dy", 0.8165, 0.4988, 0.3225], ["Dy", 0.559, 0.5368, 0.1488], ["O", 0.843, 0.1895, 0.4836], ["O", 0.7717, 0.0735, 0.9986], ["O", 0.4175, 0.4244, 0.0785], ["Dy", 0.2722, 0.3219, 0.5002], ["Dy", 0.9736, 0.0883, 0.5864], ["O", 0.1338, 0.1932, 0.4682], ["Dy", 0.0086, 0.8061, 0.5896], ["O", 0.5752, 0.0037, 0.4583], ["O", 0.2249, 0.9153, 0.7426], ["Dy", 0.3021, 0.5325, 0.9527], ["O", 0.9454, 0.9575, 0.719], ["O", 0.7869, 0.2794, 0.7761], ["O", 0.2761, 0.1799, 0.9145], ["O", 0.8944, 0.7278, 0.7321], ["Dy", 0.7516, 0.253, 0.1393], ["Dy", 0.3457, 0.8161, 0.0825], ["O", 0.7115, 0.4901, 0.488], ["O", 0.5303, 0.0802, 0.9563], ["O", 0.4223, 0.4742, 0.5724], ["O", 0.0624, 0.78, 0.3958], ["O", 0.89, 0.3528, 0.2236], ["Dy", 0.5852, 0.784, 0.3164], ["O", 0.188, 0.5267, 0.1203], ["O", 0.9419, 0.5811, 0.1926], ["O", 0.4455, 0.2225, 0.4412], ["Dy", 0.2843, 0.3801, 0.2041], ["Dy", 0.0088, 0.4242, 0.0783], ["O", 0.1917, 0.6751, 0.8856], ["O", 0.8689, 0.3288, 0.9956], ["O", 0.2387, 0.7928, 0.2393], ["O", 0.623, 0.1244, 0.2262], ["O", 0.1043, 0.9599, 0.5226], ["Dy", 0.5247, 0.1504, 0.6065], ["O", 0.1637, 0.5407, 0.4004], ["Dy", 0.3791, 0.005, 0.8576], ["Dy", 0.449, 0.0853, 0.3055], ["O", 0.6716, 0.57, 0.9896], ["Dy", 0.8006, 0.351, 0.5932], ["O", 0.1303, 0.6599, 0.6394], ["Dy", 0.9961, 0.2325, 0.3275], ["O", 0.4045, 0.7511, 0.5654], ["O", 0.6823, 0.7642, 0.4812], ["O", 0.9106, 0.6441, 0.485], ["Dy", 0.6293, 0.9746, 0.0878], ["O", 0.4769, 0.9057, 0.1898], ["O", 0.2475, 0.9559, 0.998], ["Dy", 0.195, 0.1236, 0.0915], ["O", 0.4392, 0.5922, 0.8002], ["O", 0.3275, 0.2233, 0.6525], ["O", 0.6547, 0.4004, 0.2525], ["O", 0.6833, 0.8109, 0.978], ["Zr", 0.9334, 0.9873, 0.1119], ["O", 0.1078, 0.1435, 0.7302], ["O", 0.9142, 0.4919, 0.677], ["Dy", 0.2985, 0.7369, 0.7366], ["O", 0.3602, 0.3835, 0.8357], ["O", 0.3678, 0.4266, 0.3603], ["Dy", 0.7462, 0.0529, 0.3755], ["O", 0.9291, 0.8749, 0.9591], ["O", 0.1542, 0.4053, 0.6378], ["O", 0.4471, 0.6575, 0.0375], ["Zr", 0.7699, 0.4304, 0.8981], ["O", 0.8677, 0.1145, 0.231], ["O", 0.6477, 0.7584, 0.7394], ["Dy", 0.2547, 0.0475, 0.592], ["O", 0.6429, 0.3172, 0.9796]]}, "run_times": ["r²SCAN and HSE06 on the channel's crystal in our DFT code (8 atoms): 8 s on 16 vCPUs (Intel Xeon).", "melt, quench and vibrations of the glass with PET-MAD, 6 runs (104 atoms): 1,072 to 2,290 s each on 4 vCPUs (AMD EPYC, Intel Xeon).", "r²SCAN relaxation of the glass in our DFT code, 6 runs (104 atoms): 164 to 837 s each on 16 vCPUs (Intel Xeon).", "levels of the glass in our DFT code, once with HSE06 and twice with dielectric-dependent PBE0, 6 runs (104 atoms): 377 to 529 s each on 16 vCPUs (Intel Xeon).", "melt and quench of the insulator on the channel with PET-MAD, 10 runs (271 atoms): 1,021 to 1,527 s each on 16 vCPUs (AMD EPYC, Intel Xeon).", "r²SCAN relaxation of the stack in our DFT code, 10 runs (367 atoms): 317 to 722 s each on 16 vCPUs (Intel Xeon)."]}